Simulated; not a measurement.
{"formula": "Cu2HgGeSe2S2", "space_group": "C2", "property": "Bader charges", "method": {"name": "r²SCAN, with Bader's analysis of the density", "program": "our DFT code", "known_error": "In our tests on over 100 crystals, our DFT code's and VASP's mean charges of an element differed by 0.01 e in the median, and by about 0.3 e at most, in perchlorates, where our DFT code's match a calculation with all the electrons."}, "notes": ["A Bader charge is not an oxidation state: in a salt it's usually smaller, and in an alloy it also counts how the atoms share the space.", "Our own script averages the atoms' charges, and gives any maximum of the density on a bond between two like atoms of a non-metal or metalloid to those atoms.", "The values leave out spin–orbit coupling.", "The remaining notes are on the crystal's structure and ground state.", "The ground state's two gaps alone don't show whether spin–orbit coupling has inverted the bands.", "r²SCAN puts Cu's and Ag's filled d levels too high, so such a compound's gap is typically 0.6 to 1.1 eV too narrow, and can close."], "structure": {"cell": {"a": 12.11, "b": 5.64, "c": 5.656, "beta": 117.1}, "sites": [["Cu", "4c", 0.2505, 0, 0.2803], ["Hg", "2a", 0, 0.5024, 0], ["Ge", "2b", 0, 0.0176, 0.5], ["Se", "4c", 0.1398, 0.7805, 0.8652], ["S", "4c", 0.1323, 0.234, 0.4036]], "relaxed_in": "r²SCAN", "starting_structure": "a calculated one from the Open Quantum Materials Database"}, "values": {"mean_charges_e": {"Cu": 0.49, "Hg": 0.5, "Ge": 1.15, "Se": -0.56, "S": -0.76}, "mean_basin_volumes_Å3": {"Cu": 14.6, "Hg": 24.8, "Ge": 15.2, "Se": 27.4, "S": 24.0}}, "ground_state": {"method": "r²SCAN", "program": "our DFT code", "energy_above_hull_meV_per_atom": 19, "magnetic_order": "none"}, "run_times": {"this_property": ["Our DFT code, r²SCAN single point with Bader charges (8 atoms, 560 k-points): 15 s on 16 vCPUs (AMD EPYC)."]}}